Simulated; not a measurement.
{"title": "Selective deposition: Ru(tmm)(CO)₃ [tricarbonyl(trimethylenemethane)ruthenium] on a layer of the inhibitor Si(nBu)(OH)₃ [butyltrihydroxysilane] on methylated amorphous SiO₂ (a model of SiOCH), with 2.8 Si–CH₃ and 1.4 OH per nm²", "layer": {"each_molecule_binds_by": "Si(nBu)(OH)₃ → SiC₄H₁₁O₃* + H*", "molecules_in_the_full_cell": 4, "molecules_per_nm2": 2.8, "note": "The layer is taken as given here, whether or not it would form and last at a process's temperature."}, "notation": "A star marks what is bound to the surface, and an inhibitor's group is written as its formula in square brackets.", "series": [{"series": "Selective deposition: Ru(tmm)(CO)₃ [tricarbonyl(trimethylenemethane)ruthenium] on a layer of Si(nBu)(OH)₃ [butyltrihydroxysilane] on each surface", "what_changes": "the surface"}, {"series": "Selective deposition: each precursor on a layer of Si(nBu)(OH)₃ [butyltrihydroxysilane] on methylated amorphous SiO₂ (a model of SiOCH), with 2.8 Si–CH₃ and 1.4 OH per nm²", "what_changes": "the precursor"}, {"series": "Selective deposition: Ru(tmm)(CO)₃ [tricarbonyl(trimethylenemethane)ruthenium] on a layer of each inhibitor on methylated amorphous SiO₂ (a model of SiOCH), with 2.8 Si–CH₃ and 1.4 OH per nm²", "what_changes": "the inhibitor"}], "method": {"slab": "The slab was cut from a glass that the learned potential PET-MAD-S 1.6 quenched from the melt, and that r²SCAN+rVV10 relaxed to zero stress. Its lower part is held, and the cut bonds there are capped with H or OH. That potential chose which silanols to condense, and CH₃ then took the place of four of the six OH that were left. One OH lies in the open, and the other is sheltered, on a Si that also bears a CH₃. r²SCAN+rVV10 relaxed that, and found none of a learned potential's annealed forms lower. Learned potentials proposed the layer's packing. For this record DFT relaxed all but the 34 held atoms of the slab's 189 (Si₃₃C₂₀H₆₈O₆₈), in a periodic cell of 12.05 by 12.04 Å at 91° (1.45 nm²) that is 35 Å high. Those atoms and that height are the full layer's.", "dft": "Plane-wave PAW DFT, with a cutoff of 540 eV (around which the plane waves fade out), the Γ point alone, Gaussian smearing of 0.01 eV and a dipole correction. Each gas is one molecule in a box, at the same cutoff. Structures were converged on r²SCAN+rVV10's own forces, to 0.05 eV/Å, or at worst 0.1, unless a doubt says otherwise, by our optimiser, in which a learned potential only chooses the next point. Each energy is then a single point with a search for lower electronic states, magnetic ones included. The values in HSE06-D3(BJ), optB88-vdW, rev-vdW-DF2 and ωB97M-V are such single points on r²SCAN+rVV10's structures, and not those methods' own minima or saddles.", "search": "The structures were proposed by the potential PET-MAD (PET-MAD-S 1.6, learned from r²SCAN without spin), with D3(BJ) added. For binding, the whole precursor was dropped on the layer from up to 28 starts, and the lowest were briefly annealed with the layer. A reaction's own start counts as bound too, unless the potential's way in to it has a hump that would hinder it. A lower start behind such a hump is noted, or listed as a reaction if it binds by over 1.8 eV. Each search's energies count from the lowest, in DFT, of a few forms of the layer alone, among them any lower one that it had itself made. These reactions were searched, unless a note says otherwise: the sort that is fastest on the clean face and up to two others, at the roomiest places that the layer leaves, and the likeliest of a few sorts of attack on the inhibitor. For each, the precursor was lowered into the layer from up to 28 starts, held with its bonds half made, and annealed. The lowest structures were climbed to saddles, or scanned along those bonds. Where the top was low, the precursor was also drawn back out by stages, to look for a higher point on its way in. DFT then converged the best path's top and its products, but didn't follow the path between them. A saddle has a negative curvature in DFT along the reacting bonds, and may have soft unstable motions besides. Where none was reached, the top is a structure that springs held, without the springs' energy, which can lie above or below the true saddle. Where the way in has a top too, the values are for the one whose free energy at 500 K is estimated to be higher, and each rate takes whichever is higher by its own method and temperature. One search or more was repeated with springs that keep the face's reacting atoms or the attacked inhibitor in place, as its first path had strayed. That can also bar a real path, such as one that pulls an atom out of the face. A second learned potential also annealed some of the best structures, and its structure is used where DFT found that clearly lower. A lower pose or path, or another reaction altogether, may exist.", "states": "All of these are r²SCAN+rVV10's, unless a key names another method. An atom's number is its place in the cell, and a bonded neighbour is any atom within about 1.3 times the sum of the covalent radii, which at a saddle can be a mere contact. Energies count from the surface before the step, with any arriving gas far away. A slab's gap and edges are those of the whole thin slab at its k-points, surface states and underside included, so they aren't the material's own. The dipole is the whole cell's, and is positive where its positive end is on top. The room above a site is the mean distance to the inhibitors' nearest heavy atom from points 1.5, 3 and 4.5 Å above it, each counted up to 6 Å. Positions are those of the precursor and the atoms that hold it, with the vacuum along +z.", "rates": "Rates are by transition-state theory, from each named method's energies on r²SCAN+rVV10's structures, with a value for each temperature. The spread is the range of the methods' logarithms. rev-vdW-DF2 and optB88-vdW are close kin, so their agreement shows little. Gases are ideal, with their translation, rigid rotation, symmetry number and spin. Estimated vibrations come from a rule of ours, which turns a gas's rigid motions into soft vibrations and is fitted to calculated ones, so their prefactors are only typical ones. On 919 calculated states, most of them outside that fit, it misses the free energy's thermal part by 12% on average (about 13-fold in a rate at 280 °C), and by far more with bulky ligands, so it's shifted to match a like calculated state where there is one. For a bulky precursor that is bonded or reacting on an insulator's layer, that shift instead comes from fits of ours to how tightly its structure is held, made on about 4,000 calculated states. With each face left out in turn, they miss those states' thermal part by 5% on average (about threefold in a rate at 250 °C). They're less sure in the most crowded states, and at a top that is no saddle. Every site is taken to cover 0.2 nm², to match the calculated one, to ignore its neighbours and to trap each molecule that strikes it while it's empty. Desorption follows from that by detailed balance. “At once” marks a constant over kT/h, about 10¹³ s⁻¹, where this theory fails and no spread is given. A reaction's rate is how fast an unreacted site is converted for good, if that were its only reaction. A product can fall back until its by-product leaves, or until a further step uses it up, which is assumed to take a second. Only the time that a site spends unreacted is counted, so a rate can exceed that step's. The rate includes the wait for a molecule, so it can't exceed the collisions, and methods that all reach that limit may still differ on the barrier. Tunnelling, other conformers and a weakly bound molecule's free gliding are left out, so the spread isn't the whole error. These are single steps on an ideal face, and not rates of growth."}, "known_errors": ["This method's transition states missed our check against measurements: r²SCAN+rVV10 put 18 of 19, mostly of small molecules on silicon and metals, lower against the gas than experiments do, and was off by 0.38 eV on average (76% of their mean size, or 3.7 decades in a rate at 250 °C), and rev-vdW-DF2 by 0.30 eV (59%). A second check judged r²SCAN+rVV10's mean errors by pass marks that we fixed beforehand. Its measurements are mostly of small molecules, and its desorptions mostly of weakly bound ones, near 200 K. The 55 free-energy barriers to desorption from metals were 22% off, mostly too high, which passes, but is no better than guessing one value for all (rev-vdW-DF2 was 30% off, mostly too low, and misses). Without Au and Ag r²SCAN+rVV10's error is 32%, which would miss. The 31 on bare oxides and graphite were 18% off, which passes (rev-vdW-DF2 was 29% off, and misses). The 20 prefactors of desorption were 1.5 decades off, mostly too high, which only just passes, but is no better than guessing one value for all. The 16 free-energy barriers to a first reaction on metals were 26% off, mostly too low, which misses (rev-vdW-DF2 was 26% off, mostly too low, and misses). The 14 free-energy barriers to a layer's decomposition on metals were 51% off, mostly too high, which misses, and is no better than guessing one value for all (rev-vdW-DF2 was 50% off, and misses). The worst was four times too high, in a perfect layer that left its fragments no free site, and 3 more layers gave no value. The 10 chances that a precursor reacts at a collision were 4.2 decades off, too high in 8, which misses, and is no better than guessing one value for all (rev-vdW-DF2 was 4.0 decades off, too high in 8, and misses). About half of those references are our estimates from the dose that saturates a face, whereas the calculation is for its best site. The 12 chances that H₂ or CH₄ reacts at a collision with a metal were 1.6 decades off, too high in 12, which passes (rev-vdW-DF2 was 1.0 decades off, too high in 10, and passes). The 43 full layers' densities were 27% off, which misses. On metals the outcome was right for 42 of 43 molecules that react on heating, and 18 of 27 that leave whole, which misses. Another 5 of its slowest cases hadn't ended. No rate was checked for a precursor of Mo, Ru or Hf, on a native oxide, or for any precursor on a layer.", "The layer is one packing in a small periodic cell, on an ideal slab, and a missing molecule repeats in every cell. A real layer has a range of gaps, and boundaries and dirt, and can spread aside to make room. A co-reactant can also change it, as by hydrolysing a silane's remaining ligands. So these numbers don't say whether a real film grows. No barrier in a layer has been checked against a measurement.", "Forty cases on layers were searched again, from another seed and with twice the effort. In r²SCAN+rVV10, 76 bound states moved by 0.06 eV on average (5% of the binding), and three were lower by 0.2 to 0.9 eV. 126 reactions' tops moved by 0.15 eV (13% of their mean distance from the gas's level): 12 were lower by 0.2 to 1.3 eV, and 14 higher by 0.2 to 1.0. So the fastest rate at 250 °C moved over a hundredfold on 17 of 75 faces. Both searches share their potentials and their rules for sites, and can miss the same path.", "Outside the rates, energies are electronic ones, extrapolated to no smearing, with no zero-point, thermal or entropy terms and no spin–orbit coupling. They hold for this slab and coverage, and the slab's size wasn't varied for this case.", "These are calculated steps on ideal slabs, and no forecast of whether or where a film grows, even where the methods agree. A rule that we built on such steps called 22 of 50 published cases of selective deposition rightly (44%), where always saying “no selectivity” gets 25.", "The SiOCH slab may not be in its lowest form. "], "doubts": ["This is one patch of 1.5 nm² of one glass, whose sites differ from each other and from other patches'. It has strained small rings, and hollows about 5 Å deep. Its methyls are all on top, where a real low-k film also has them inside, and often pores."], "on_the_full_layer": {"the_layer_alone": {"room_above_the_roomiest_site_Å": 4.0, "gap_eV": {"r²SCAN+rVV10": 5.32, "HSE06-D3(BJ)": 6.3}, "band_edges_from_the_vacuum_eV": {"r²SCAN+rVV10": {"highest_filled": -7.03, "lowest_empty": -1.71}, "HSE06-D3(BJ)": {"highest_filled": -7.74, "lowest_empty": -1.44}}, "dipole_e_Å": -0.39}, "binding": {"value": {"quantity": "adsorption energy of the whole precursor, which is negative where it binds", "eV": {"r²SCAN+rVV10": -0.62, "HSE06-D3(BJ)": -0.59, "optB88-vdW": -0.82, "rev-vdW-DF2": -0.55, "ωB97M-V": -0.68}, "agreement": "The slab's 5 methods with dispersion agree on the sign, and span 0.27 eV, or 44% of r²SCAN+rVV10's value."}, "held_by": "no bond or hydrogen bond, going by distances", "shortest_distances_Å": {"its O to an inhibitor's H": 2.6}, "height_of_its_Ru_above_the_undisturbed_layer's_highest_heavy_atom_Å": 0.4, "bader_charge_of_the_bound_molecule_e": -0.01}, "reactions": [{"sort": "addition of the face's O–H to its tmm ligand and its Ru", "equation": "O–H* + Ru(tmm)(CO)₃ → O–Ru(CO)₃(tmm·H)*"}, {"sort": "loss of its CO to the gas", "equation": "Ru(tmm)(CO)₃ → Ru(tmm)(CO)₂* + CO"}, {"sort": "an attack at a lone pair of the inhibitor's O", "equation": "[C₄H₁₁O₃Si]* + Ru(tmm)(CO)₃ → [C₄H₁₁O₃Si]Ru(tmm)(CO)₂* + CO", "outcome": "DFT converged a saddle. On the way in between the inhibitors, the potential found no hump that lay above both its own top of the reaction and a level 1.1 eV under the gas.", "doubts": ["Some of these results are doubtful; see the notes after them."], "values": [{"quantity": "energy of the saddle, from the layer and the gas apart", "eV": {"r²SCAN+rVV10": 1.29, "HSE06-D3(BJ)": 1.35, "optB88-vdW": 1.02, "rev-vdW-DF2": 1.34, "ωB97M-V": 1.12}, "agreement": "The slab's 5 methods with dispersion agree on the sign, and span 0.33 eV, or 26% of r²SCAN+rVV10's value."}, {"quantity": "barrier, from the bound precursor to the saddle", "eV": {"r²SCAN+rVV10": 1.91, "HSE06-D3(BJ)": 1.93, "optB88-vdW": 1.84, "rev-vdW-DF2": 1.89, "ωB97M-V": 1.79}, "agreement": "The slab's 5 methods with dispersion span 0.14 eV, or 7% of r²SCAN+rVV10's value."}, {"quantity": "reaction energy with all the products on the surface, from the layer and the gas apart", "eV": {"r²SCAN+rVV10": 0.84, "HSE06-D3(BJ)": 0.81, "optB88-vdW": 0.56, "rev-vdW-DF2": 0.89, "ωB97M-V": 0.53}, "agreement": "The slab's 5 methods with dispersion agree on the sign, and span 0.36 eV, or 43% of r²SCAN+rVV10's value."}, {"quantity": "reaction energy with its last product in the gas, from the layer and the gas apart", "eV": {"r²SCAN+rVV10": 0.98, "HSE06-D3(BJ)": 0.97, "optB88-vdW": 0.76, "rev-vdW-DF2": 1.03, "ωB97M-V": 0.67}, "agreement": "The slab's 5 methods with dispersion agree on the sign, and span 0.36 eV, or 37% of r²SCAN+rVV10's value."}], "states": [{"state": "the reaction's top", "energy_eV": 1.29, "lengths_Å": {"Ru190–O166": 2.74, "Ru190–C201": 2.73}, "height_of_its_Ru_above_the_undisturbed_layer's_highest_heavy_atom_Å": 0.3, "bonded_neighbours_Å": {"O166": "H167 0.98, Si150 1.64", "Ru190": "C205 1.87, C203 1.89, C192 2.07, C194 2.13, C193 2.26, C191 2.31", "C201": "O202 1.14"}, "bader_charges_e": {"O166": -1.49, "Ru190": 0.88, "C201": 1.13}, "gap_eV": {"r²SCAN+rVV10": 2.96, "HSE06-D3(BJ)": 3.85}, "dipole_e_Å": -0.63}, {"state": "the products on the surface", "energy_eV": 0.84, "lengths_Å": {"Ru190–O166": 2.31, "Ru190–C201": 5.69}, "height_of_its_Ru_above_the_undisturbed_layer's_highest_heavy_atom_Å": -0.2, "bonded_neighbours_Å": {"O166": "H167 0.99, Si150 1.65, Ru190 2.31", "Ru190": "C203 1.87, C205 1.88, C192 2.07, C194 2.15, C191 2.25, C193 2.26, O166 2.31", "C201": "O202 1.13"}, "bader_charges_e": {"O166": -1.48, "Ru190": 0.9, "C201": 1.21}, "gap_eV": {"r²SCAN+rVV10": 3.37, "HSE06-D3(BJ)": 4.19}, "dipole_e_Å": -0.98}, {"state": "the surface without what leaves", "energy_eV": 0.98, "lengths_Å": {"Ru190–O166": 2.31}, "height_of_its_Ru_above_the_undisturbed_layer's_highest_heavy_atom_Å": -0.2, "bonded_neighbours_Å": {"O166": "H167 0.99, Si150 1.65, Ru190 2.31", "Ru190": "C203 1.87, C205 1.88, C192 2.07, C194 2.15, C191 2.25, C193 2.26, O166 2.31"}, "bader_charges_e": {"O166": -1.48, "Ru190": 0.9}, "gap_eV": {"r²SCAN+rVV10": 3.38, "HSE06-D3(BJ)": 4.2}, "dipole_e_Å": -0.96}], "positions_Å": {"the reaction's top": "Si150 9.20 5.18 19.59; O166 10.80 5.35 19.85; H167 11.41 4.71 19.41; Ru190 11.96 5.04 22.31; C191 11.11 3.29 23.57; C192 10.95 4.61 24.07; C193 10.03 5.46 23.40; C194 12.20 5.25 24.41; H195 11.88 2.65 23.98; H196 10.26 2.80 23.11; H197 9.92 6.49 23.73; H198 9.15 5.01 22.94; H199 12.18 6.28 24.75; H200 12.99 4.64 24.84; C201 11.73 2.70 20.92; O202 12.28 1.72 21.06; C203 13.71 4.43 21.96; O204 14.80 4.08 21.84; C205 12.38 6.83 21.95; O206 12.69 7.94 21.93"}, "notes_on_the_results": {"doubts": ["Its saddle wasn't followed down to the reactants and the products."]}}], "rates": {"celsius": [150, 250, 350], "gas_pressure_Pa": 10, "log10_collisions_with_a_site_per_second": [4.2, 4.2, 4.1], "the_whole_molecule": {"vibrations": "estimated", "entropy_of_adsorption_J_per_mol_K_at_250_C_and_1_bar": -184, "desorption": {"log10_prefactor_per_second_at_250_C": 17.6, "arrhenius_activation_energy_eV_at_250_C": {"r²SCAN+rVV10": 0.5, "optB88-vdW": 0.71, "HSE06-D3(BJ)": 0.47, "ωB97M-V": 0.56}, "log10_rate_constant_per_second": {"r²SCAN+rVV10": [11.5, 12.7, "at once"], "rev-vdW-DF2": [12.4, "at once", "at once"], "optB88-vdW": [9.1, 10.8, 11.8], "HSE06-D3(BJ)": [11.9, 13.0, "at once"], "ωB97M-V": [10.8, 12.1, 13.0], "spread": [3.3, null, null]}}, "log10_share_of_sites_taken_if_it_did_not_react": {"r²SCAN+rVV10": [-7.3, -8.5, -9.3], "rev-vdW-DF2": [-8.2, -9.2, -9.9], "optB88-vdW": [-4.9, -6.6, -7.7], "HSE06-D3(BJ)": [-7.7, -8.8, -9.6], "ωB97M-V": [-6.6, -8.0, -8.9], "spread": [3.3, 2.6, 2.2]}}, "reactions": [{"equation": "O–H* + Ru(tmm)(CO)₃ → O–Ru(CO)₃(tmm·H)*"}, {"equation": "Ru(tmm)(CO)₃ → Ru(tmm)(CO)₂* + CO"}, {"equation": "[C₄H₁₁O₃Si]* + Ru(tmm)(CO)₃ → [C₄H₁₁O₃Si]Ru(tmm)(CO)₂* + CO, where the inhibitor's group is in square brackets", "vibrations": "estimated", "over_its_transition_state_from_the_bound_molecule": {"log10_prefactor_per_second_at_250_C": 13.3, "arrhenius_activation_energy_eV_at_250_C": {"r²SCAN+rVV10": 1.88, "rev-vdW-DF2": 1.86, "optB88-vdW": 1.81, "HSE06-D3(BJ)": 1.91, "ωB97M-V": 1.77}, "log10_rate_constant_per_second": {"r²SCAN+rVV10": [-9.1, -4.8, -1.9], "rev-vdW-DF2": [-8.8, -4.6, -1.7], "optB88-vdW": [-8.2, -4.1, -1.3], "HSE06-D3(BJ)": [-9.4, -5.0, -2.1], "ωB97M-V": [-7.7, -3.7, -0.9], "spread": [1.7, 1.3, 1.2]}}, "log10_reverse_rate_constant_per_second": {"r²SCAN+rVV10": [6.9, 7.8, 8.5], "rev-vdW-DF2": [6.8, 7.8, 8.5], "optB88-vdW": [6.8, 7.8, 8.5], "HSE06-D3(BJ)": [5.8, 7.0, 7.8], "ωB97M-V": [5.2, 6.5, 7.4], "spread": [1.7, 1.3, 1.1]}, "desorption_of_its_by_product": "at once", "log10_chance_that_a_colliding_molecule_reacts_before_it_leaves": {"r²SCAN+rVV10": [-20.6, -17.5, -15.4], "rev-vdW-DF2": [-21.2, -18.0, -15.8], "optB88-vdW": [-17.3, -14.9, -13.1], "HSE06-D3(BJ)": [-21.3, -18.0, -15.8], "ωB97M-V": [-18.5, -15.8, -13.9], "spread": [4.0, 3.1, 2.7]}, "log10_rate_per_site_per_second_if_it_were_the_only_reaction": {"r²SCAN+rVV10": [-16.4, -13.3, -11.2], "rev-vdW-DF2": [-17.0, -13.8, -11.6], "optB88-vdW": [-13.1, -10.7, -9.0], "HSE06-D3(BJ)": [-17.0, -13.9, -11.7], "ωB97M-V": [-14.3, -11.6, -9.8], "spread": [3.9, 3.2, 2.7]}}]}}, "on_the_layer_with_one_molecule_missing": {"the_layer_alone": {"room_above_the_roomiest_site_Å": 4.2, "gap_eV": {"r²SCAN+rVV10": 5.11, "HSE06-D3(BJ)": 6.06}, "band_edges_from_the_vacuum_eV": {"r²SCAN+rVV10": {"highest_filled": -7.2, "lowest_empty": -2.09}, "HSE06-D3(BJ)": {"highest_filled": -7.9, "lowest_empty": -1.84}}, "dipole_e_Å": -0.7}, "binding": {"value": {"quantity": "adsorption energy of the whole precursor, which is negative where it binds", "eV": {"r²SCAN+rVV10": -0.82, "HSE06-D3(BJ)": -0.81, "optB88-vdW": -1.0, "rev-vdW-DF2": -0.67, "ωB97M-V": -0.85}, "agreement": "The slab's 5 methods with dispersion agree on the sign, and span 0.33 eV, or 40% of r²SCAN+rVV10's value."}, "held_by": "hydrogen bonding of its O to an inhibitor's H", "shortest_distances_Å": {"its O to an inhibitor's H": 2.15}, "height_of_its_Ru_above_the_undisturbed_layer's_highest_heavy_atom_Å": -0.7, "bader_charge_of_the_bound_molecule_e": 0.0}, "reactions": [{"sort": "addition of the face's O–H to its tmm ligand and its Ru", "equation": "O–H* + Ru(tmm)(CO)₃ → O–Ru(CO)₃(tmm·H)*", "outcome": "DFT converged a saddle.", "doubts": ["Some of these results are doubtful; see the notes after them."], "values": [{"quantity": "energy of the saddle, from the layer and the gas apart", "eV": {"r²SCAN+rVV10": 0.97, "HSE06-D3(BJ)": 1.11, "optB88-vdW": 0.73, "rev-vdW-DF2": 1.08, "ωB97M-V": 1.09}, "agreement": "The slab's 5 methods with dispersion agree on the sign, and span 0.38 eV, or 39% of r²SCAN+rVV10's value."}, {"quantity": "barrier, from the bound precursor to the saddle", "eV": {"r²SCAN+rVV10": 1.79, "HSE06-D3(BJ)": 1.92, "optB88-vdW": 1.73, "rev-vdW-DF2": 1.75, "ωB97M-V": 1.95}, "agreement": "The slab's 5 methods with dispersion span 0.22 eV, or 12% of r²SCAN+rVV10's value."}, {"quantity": "that top less the same reaction's on the clean face, each from its own reactants apart, in its own cell and at its own best site, which needn't be the same one", "eV": {"r²SCAN+rVV10": 0.52, "HSE06-D3(BJ)": 0.67, "optB88-vdW": 0.51, "rev-vdW-DF2": 0.61, "ωB97M-V": 0.46}, "agreement": "The slab's 5 methods with dispersion agree on the sign, and span 0.21 eV, or 40% of r²SCAN+rVV10's value."}, {"quantity": "reaction energy with all the products on the surface, from the layer and the gas apart", "eV": {"r²SCAN+rVV10": -0.27, "HSE06-D3(BJ)": -0.16, "optB88-vdW": -0.44, "rev-vdW-DF2": -0.15, "ωB97M-V": -0.36}, "agreement": "The slab's 5 methods with dispersion agree on the sign, and span 0.29 eV, or 107% of r²SCAN+rVV10's value."}], "states": [{"state": "the reaction's top", "energy_eV": 0.97, "lengths_Å": {"H109–C171": 1.91, "Ru170–O108": 2.76, "O108–H109": 0.98, "Ru170–C171": 3.12}, "height_of_its_Ru_above_the_undisturbed_layer's_highest_heavy_atom_Å": -1.3, "bonded_neighbours_Å": {"O108": "H109 0.98, Si72 1.65", "H109": "O108 0.98", "Ru170": "C185 1.83, C183 1.94, C181 1.94, C173 2.19, C174 2.20, C172 2.29", "C171": "H176 1.08, H175 1.08, C172 1.37"}, "bader_charges_e": {"O108": -1.47, "H109": 0.6, "Ru170": 0.95, "C171": -0.14}, "gap_eV": {"r²SCAN+rVV10": 2.36, "HSE06-D3(BJ)": 3.06}, "dipole_e_Å": -0.2}, {"state": "the products on the surface", "energy_eV": -0.27, "lengths_Å": {"H109–C171": 1.09, "Ru170–O108": 2.08, "O108–H109": 2.55, "Ru170–C171": 3.34}, "height_of_its_Ru_above_the_undisturbed_layer's_highest_heavy_atom_Å": -0.7, "bonded_neighbours_Å": {"O108": "Si72 1.60, Ru170 2.08", "H109": "C171 1.09", "Ru170": "C185 1.87, C181 1.92, C183 1.92, C174 2.28, C173 2.29, C172 2.31, O108 2.08", "C171": "H109 1.09, H175 1.09, H176 1.10, C172 1.49"}, "bader_charges_e": {"O108": -1.48, "H109": 0.03, "Ru170": 1.09, "C171": 0.06}, "gap_eV": {"r²SCAN+rVV10": 3.71, "HSE06-D3(BJ)": 4.77}, "dipole_e_Å": -0.3}], "positions_Å": {"the reaction's top": "Si72 9.31 7.06 18.32; O108 7.82 6.59 17.81; H109 7.43 6.97 16.99; Ru170 5.41 7.35 18.94; C171 6.15 7.93 15.96; C172 5.34 8.47 16.93; C173 5.79 9.31 18.04; C174 4.07 7.89 17.28; H175 5.76 7.19 15.27; H176 7.13 8.34 15.75; H177 5.08 10.06 18.38; H178 6.82 9.65 18.05; H179 3.31 8.59 17.61; H180 3.69 7.07 16.68; C181 6.68 7.29 20.40; O182 7.26 7.26 21.39; C183 5.03 5.46 19.07; O184 4.85 4.33 19.14; C185 4.08 7.93 20.04; O186 3.23 8.29 20.73"}, "notes_on_the_results": {"doubts": ["Its saddle wasn't followed down to the reactants and the products.", "The search drew one of the face's own C atoms 2.6 Å up, and the energies include that. No barrier to that was calculated.", "The search drew one of the face's own C atoms 3.6 Å up in the products, and the energies include that. No barrier to that was calculated."]}}, {"sort": "loss of its CO to the gas", "equation": "Ru(tmm)(CO)₃ → Ru(tmm)(CO)₂* + CO"}, {"sort": "an attack at a lone pair of the inhibitor's O", "equation": "[C₄H₁₁O₃Si]* + Ru(tmm)(CO)₃ → [C₄H₁₁O₃Si]Ru(tmm)(CO)₂* + CO", "outcome": "DFT converged a saddle. On the way in between the inhibitors, the potential found no hump that lay above both its own top of the reaction and a level 1.1 eV under the gas.", "doubts": ["Some of these results are doubtful; see the notes after them."], "values": [{"quantity": "energy of the saddle, from the layer and the gas apart", "eV": {"r²SCAN+rVV10": 1.22, "HSE06-D3(BJ)": 1.25, "optB88-vdW": 0.98, "rev-vdW-DF2": 1.26, "ωB97M-V": 1.09}, "agreement": "The slab's 5 methods with dispersion agree on the sign, and span 0.28 eV, or 23% of r²SCAN+rVV10's value."}, {"quantity": "barrier, from the bound precursor to the saddle", "eV": {"r²SCAN+rVV10": 2.03, "HSE06-D3(BJ)": 2.06, "optB88-vdW": 1.98, "rev-vdW-DF2": 1.94, "ωB97M-V": 1.95}, "agreement": "The slab's 5 methods with dispersion span 0.12 eV, or 6% of r²SCAN+rVV10's value."}, {"quantity": "reaction energy with all the products on the surface, from the layer and the gas apart", "eV": {"r²SCAN+rVV10": 0.77, "HSE06-D3(BJ)": 0.71, "optB88-vdW": 0.52, "rev-vdW-DF2": 0.81, "ωB97M-V": 0.49}, "agreement": "The slab's 5 methods with dispersion agree on the sign, and span 0.32 eV, or 42% of r²SCAN+rVV10's value."}, {"quantity": "reaction energy with its last product in the gas, from the layer and the gas apart", "eV": {"r²SCAN+rVV10": 0.89, "HSE06-D3(BJ)": 0.85, "optB88-vdW": 0.71, "rev-vdW-DF2": 0.93, "ωB97M-V": 0.63}, "agreement": "The slab's 5 methods with dispersion agree on the sign, and span 0.30 eV, or 34% of r²SCAN+rVV10's value."}], "states": [{"state": "the reaction's top", "energy_eV": 1.22, "lengths_Å": {"Ru170–O166": 2.7, "Ru170–C181": 2.7}, "height_of_its_Ru_above_the_undisturbed_layer's_highest_heavy_atom_Å": 1.8, "bonded_neighbours_Å": {"O166": "H167 0.98, Si150 1.63", "Ru170": "C185 1.88, C183 1.88, C172 2.07, C174 2.13, C173 2.26, C171 2.30", "C181": "O182 1.14"}, "bader_charges_e": {"O166": -1.48, "Ru170": 0.9, "C181": 1.14}, "gap_eV": {"r²SCAN+rVV10": 3.02, "HSE06-D3(BJ)": 3.93}, "dipole_e_Å": -0.6}, {"state": "the products on the surface", "energy_eV": 0.77, "lengths_Å": {"Ru170–O166": 2.25, "Ru170–C181": 7.02}, "height_of_its_Ru_above_the_undisturbed_layer's_highest_heavy_atom_Å": 1.4, "bonded_neighbours_Å": {"O166": "H167 1.00, Si150 1.64, Ru170 2.25", "Ru170": "C183 1.87, C185 1.88, C172 2.07, C174 2.16, C171 2.25, C173 2.26, O166 2.25", "C181": "O182 1.13"}, "bader_charges_e": {"O166": -1.47, "Ru170": 0.92, "C181": 1.21}, "gap_eV": {"r²SCAN+rVV10": 3.44, "HSE06-D3(BJ)": 4.25}, "dipole_e_Å": -0.84}, {"state": "the surface without what leaves", "energy_eV": 0.89, "lengths_Å": {"Ru170–O166": 2.26}, "height_of_its_Ru_above_the_undisturbed_layer's_highest_heavy_atom_Å": 1.4, "bonded_neighbours_Å": {"O166": "H167 1.00, Si150 1.64, Ru170 2.26", "Ru170": "C183 1.87, C185 1.88, C172 2.07, C174 2.16, C171 2.25, C173 2.26, O166 2.26"}, "bader_charges_e": {"O166": -1.47, "Ru170": 0.92}, "gap_eV": {"r²SCAN+rVV10": 3.47, "HSE06-D3(BJ)": 4.28}, "dipole_e_Å": -0.82}], "notes_on_the_results": {"doubts": ["Its saddle wasn't followed down to the reactants and the products."]}}], "rates": {"celsius": [150, 250, 350], "gas_pressure_Pa": 10, "log10_collisions_with_a_site_per_second": [4.2, 4.2, 4.1], "the_whole_molecule": {"vibrations": "estimated", "entropy_of_adsorption_J_per_mol_K_at_250_C_and_1_bar": -184, "desorption": {"log10_prefactor_per_second_at_250_C": 17.6, "arrhenius_activation_energy_eV_at_250_C": {"r²SCAN+rVV10": 0.7, "rev-vdW-DF2": 0.56, "optB88-vdW": 0.88, "HSE06-D3(BJ)": 0.7, "ωB97M-V": 0.74}, "log10_rate_constant_per_second": {"r²SCAN+rVV10": [9.2, 10.8, 11.9], "rev-vdW-DF2": [10.9, 12.2, 13.0], "optB88-vdW": [7.0, 9.0, 10.4], "HSE06-D3(BJ)": [9.2, 10.8, 11.9], "ωB97M-V": [8.7, 10.4, 11.5], "spread": [3.9, 3.2, 2.6]}}, "log10_share_of_sites_taken_if_it_did_not_react": {"r²SCAN+rVV10": [-4.9, -6.6, -7.7], "rev-vdW-DF2": [-6.6, -8.0, -8.9], "optB88-vdW": [-2.8, -4.9, -6.3], "HSE06-D3(BJ)": [-5.0, -6.7, -7.8], "ωB97M-V": [-4.5, -6.2, -7.4], "spread": [3.8, 3.1, 2.6]}}, "reactions": [{"equation": "O–H* + Ru(tmm)(CO)₃ → O–Ru(CO)₃(tmm·H)*", "note": "By r²SCAN+rVV10 at 250 °C its product mostly falls back, so its rate rests on the assumed further step, and would be higher if that is quicker.", "vibrations": "estimated", "over_its_transition_state_from_the_bound_molecule": {"log10_prefactor_per_second_at_250_C": 12.3, "arrhenius_activation_energy_eV_at_250_C": {"r²SCAN+rVV10": 1.76, "rev-vdW-DF2": 1.73, "optB88-vdW": 1.71, "HSE06-D3(BJ)": 1.89, "ωB97M-V": 1.92}, "log10_rate_constant_per_second": {"r²SCAN+rVV10": [-8.6, -4.6, -1.9], "rev-vdW-DF2": [-8.2, -4.3, -1.6], "optB88-vdW": [-8.0, -4.1, -1.4], "HSE06-D3(BJ)": [-10.2, -5.9, -2.9], "ωB97M-V": [-10.5, -6.2, -3.2], "spread": [2.5, 2.1, 1.8]}}, "log10_reverse_rate_constant_per_second": {"r²SCAN+rVV10": [-1.7, 1.0, 2.9], "rev-vdW-DF2": [-1.7, 1.1, 2.9], "optB88-vdW": [-1.0, 1.6, 3.4], "HSE06-D3(BJ)": [-2.1, 0.7, 2.6], "ωB97M-V": [-4.2, -1.0, 1.2], "spread": [3.2, 2.6, 2.2]}, "log10_rate_of_first_reaching_its_product_per_site_per_second": {"r²SCAN+rVV10": [-13.6, -11.2, -9.6], "rev-vdW-DF2": [-14.8, -12.3, -10.5], "optB88-vdW": [-10.7, -8.9, -7.7], "HSE06-D3(BJ)": [-15.2, -12.5, -10.7], "ωB97M-V": [-15.0, -12.4, -10.6], "spread": [4.5, 3.6, 3.0]}, "log10_rate_per_site_per_second_if_it_were_the_only_reaction": {"r²SCAN+rVV10": [-13.6, -12.3, -12.5], "rev-vdW-DF2": [-14.8, -13.4, -13.4], "optB88-vdW": [-10.8, -10.6, -11.1], "HSE06-D3(BJ)": [-15.2, -13.3, -13.3], "ωB97M-V": [-15.0, -12.4, -11.8], "spread": [4.4, 2.8, 2.3]}}, {"equation": "Ru(tmm)(CO)₃ → Ru(tmm)(CO)₂* + CO"}, {"equation": "[C₄H₁₁O₃Si]* + Ru(tmm)(CO)₃ → [C₄H₁₁O₃Si]Ru(tmm)(CO)₂* + CO, where the inhibitor's group is in square brackets", "vibrations": "estimated", "over_its_transition_state_from_the_bound_molecule": {"log10_prefactor_per_second_at_250_C": 13.4, "arrhenius_activation_energy_eV_at_250_C": {"r²SCAN+rVV10": 2.01, "rev-vdW-DF2": 1.91, "optB88-vdW": 1.96, "HSE06-D3(BJ)": 2.03, "ωB97M-V": 1.92}, "log10_rate_constant_per_second": {"r²SCAN+rVV10": [-10.5, -5.9, -2.8], "rev-vdW-DF2": [-9.4, -5.0, -2.1], "optB88-vdW": [-9.9, -5.4, -2.4], "HSE06-D3(BJ)": [-10.8, -6.2, -3.0], "ωB97M-V": [-9.4, -5.1, -2.1], "spread": [1.4, 1.2, 0.9]}}, "log10_reverse_rate_constant_per_second": {"r²SCAN+rVV10": [6.8, 7.8, 8.5], "rev-vdW-DF2": [6.8, 7.8, 8.5], "optB88-vdW": [6.6, 7.6, 8.4], "HSE06-D3(BJ)": [5.8, 7.0, 7.8], "ωB97M-V": [5.0, 6.4, 7.3], "spread": [1.8, 1.4, 1.2]}, "desorption_of_its_by_product": "at once", "log10_chance_that_a_colliding_molecule_reacts_before_it_leaves": {"r²SCAN+rVV10": [-19.7, -16.7, -14.7], "rev-vdW-DF2": [-20.2, -17.2, -15.1], "optB88-vdW": [-16.9, -14.5, -12.8], "HSE06-D3(BJ)": [-20.0, -17.0, -14.9], "ωB97M-V": [-18.1, -15.5, -13.7], "spread": [3.3, 2.7, 2.3]}, "log10_rate_per_site_per_second_if_it_were_the_only_reaction": {"r²SCAN+rVV10": [-15.4, -12.5, -10.5], "rev-vdW-DF2": [-16.0, -13.0, -10.9], "optB88-vdW": [-12.6, -10.3, -8.7], "HSE06-D3(BJ)": [-15.8, -12.8, -10.8], "ωB97M-V": [-13.9, -11.3, -9.5], "spread": [3.4, 2.7, 2.2]}}]}}, "run_times": ["annealing of the layer with the learned potential PET-MAD and D3(BJ), 2 runs (169 to 189 atoms): 1,040 to 1,174 s each on 16 vCPUs (AMD EPYC).", "search for the precursor's poses on the layer with the learned potential PET-MAD and D3(BJ), 2 runs (186 to 206 atoms): 1,103 to 1,136 s each on 16 vCPUs (AMD EPYC).", "search for the precursor's reaction in the layer with the learned potential PET-MAD and D3(BJ), 7 runs (186 to 206 atoms): 3,086 to 5,769 s each on 16 vCPUs (AMD EPYC, Intel Xeon).", "r²SCAN+rVV10 relaxation of a molecule in the DFT code, with the learned potential PET-MAD choosing the steps, 2 runs (2 to 17 atoms): 14 to 42 s each on 8 vCPUs (AMD EPYC).", "r²SCAN+rVV10 single point of a molecule in the DFT code, with a search for lower electronic states, 2 runs (2 to 17 atoms): 18 to 45 s each on 8 vCPUs (AMD EPYC).", "r²SCAN+rVV10 relaxation, with the learned potential PET-MAD choosing the steps, 30 runs (169 to 206 atoms): 24 to 709 s each on 16 vCPUs (AMD EPYC, Intel Xeon).", "anneals by molecular dynamics, and relaxations with a learned potential, and not DFT, 10 runs (186 to 206 atoms): 139 to 204 s each on one shared H100.", "r²SCAN+rVV10 single point, with a search for lower electronic states, 21 runs (169 to 206 atoms): 81 to 407 s each on 16 vCPUs (AMD EPYC, Intel Xeon).", "r²SCAN+rVV10 search for a saddle in the DFT code, with the learned potential PET-MAD choosing the steps, 12 runs (186 to 206 atoms): 133 to 1,572 s each on 16 vCPUs (AMD EPYC, Intel Xeon).", "rev-vdW-DF2 single point, with a search for lower electronic states, 3 runs (169 to 206 atoms): 45 to 57 s each on 16 vCPUs (AMD EPYC).", "optB88-vdW single point, with a search for lower electronic states, 3 runs (169 to 206 atoms): 53 to 144 s each on 16 vCPUs (AMD EPYC, Intel Xeon).", "HSE06-D3(BJ) single point, with a search for lower electronic states, 3 runs (169 to 206 atoms): 262 to 627 s each on 16 vCPUs (AMD EPYC, Intel Xeon).", "ωB97M-V single point, with a search for lower electronic states, 3 runs (169 to 206 atoms): 660 to 1,243 s each on 16 vCPUs (AMD EPYC, Intel Xeon).", "rev-vdW-DF2 single point of a molecule in the DFT code, with a search for lower electronic states, 2 runs (2 to 17 atoms): 12 to 36 s each on 8 vCPUs (AMD EPYC).", "optB88-vdW single point of a molecule in the DFT code, with a search for lower electronic states, 2 runs (2 to 17 atoms): 10 to 38 s each on 8 vCPUs (AMD EPYC).", "HSE06-D3(BJ) single point of a molecule in the DFT code, with a search for lower electronic states (17 atoms): 16 s on one H200.", "ωB97M-V single point of a molecule in the DFT code, with a search for lower electronic states (17 atoms): 24 s on one H200.", "HSE06-D3(BJ) single point of a molecule in the DFT code, with a search for lower electronic states (2 atoms): 11 s on 8 vCPUs (AMD EPYC).", "ωB97M-V single point of a molecule in the DFT code, with a search for lower electronic states (2 atoms): 28 s on 8 vCPUs (AMD EPYC).", "rev-vdW-DF2 single points on 9 structures in the DFT code, with a search for lower electronic states, 2 runs (186 to 206 atoms): 603 to 625 s each on 16 vCPUs (AMD EPYC, Intel Xeon).", "optB88-vdW single points on 9 structures in the DFT code, with a search for lower electronic states, 2 runs (186 to 206 atoms): 475 to 578 s each on 16 vCPUs (AMD EPYC).", "HSE06-D3(BJ) single points on 9 structures in the DFT code, with a search for lower electronic states, 2 runs (186 to 206 atoms): 2,414 to 4,257 s each on 16 vCPUs (AMD EPYC, Intel Xeon).", "a run of the DFT code that needed more memory, 2 runs (184 to 204 atoms): 19,322 to 26,076 s each on 16 vCPUs (Intel Xeon).", "ωB97M-V single points on 9 structures in the DFT code, with a search for lower electronic states, 2 runs (186 to 206 atoms): 5,728 to 14,306 s each on 32 vCPUs (AMD EPYC, Intel Xeon)."]}